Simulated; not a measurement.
{"formula": "GdPS", "space_group": "Pnma", "property": "dielectric response", "method": {"name": "r²SCAN finite displacements for the vibrations and the Born charges, by forces and Berry phases, and PBEsol perturbation theory for the electronic permittivity, at 0 K, in its magnetic order and averaged over that order's domains", "program": "dft", "known_error": "In our tests on magnetic insulators, nearly all with a U, PBEsol's electronic permittivity on its own structures was typically 17% above the measured one (17 crystals, whose mean errors ran from 5 to 40%), and in CrN, where it stood in as it does here, both permittivities were about 35% above those of one measured film."}, "notes": ["The indices and the reflectance, at normal incidence, hold well below the gap and above the vibrations, and the polarisability is by Clausius and Mossotti's relation. A single permittivity is a mean over directions, and the single index and the reflectance follow from the mean electronic permittivity. The principal indices are listed lowest first, and the birefringence is their spread.", "Tensors have x along a and y in the plane of a and b, and a Born tensor is that of the atom at its site's listed position, with a row for each direction of the field. An element's sites are numbered in the structure's order.", "The listed frequencies are harmonic, at Γ and transverse, with each degenerate set given once. Stability away from Γ wasn't calculated.", "The remaining notes are on the crystal's structure and ground state.", "r²SCAN can choose the wrong magnetic order, or give one to a crystal that really has none."], "caution": "Some of these results are doubtful; see the notes after them.", "values": {"static_permittivity": 20.0, "electronic_permittivity": 12.9, "ionic_permittivity": 7.07, "refractive_index": 3.59, "principal_refractive_indices": [3.451, 3.533, 3.786], "birefringence": 0.335, "reflectance_below_the_gap": 0.319, "electronic_polarisability_Å3_per_formula_unit": 11.8, "static_permittivity_tensor": [[19.8, 0, 0], [0, 21.8, 0], [0, 0, 18.3]], "electronic_permittivity_tensor": [[12.5, 0, 0], [0, 14.3, 0], [0, 0, 11.9]], "born_charges_e": [{"site": "Gd1", "mean": 3.75, "tensor": [[3.29, 0, 0.18], [0, 3.85, 0], [0.28, 0, 4.1]]}, {"site": "Gd2", "mean": 3.69, "tensor": [[4.08, 0, 0.19], [0, 3.62, 0], [0.16, 0, 3.39]]}, {"site": "P", "mean": -1.09, "tensor": [[-0.94, -0.16, -0.13], [-0.38, -0.9, 0], [-0.19, 0.12, -1.44]]}, {"site": "S1", "mean": -2.7, "tensor": [[-2.93, 0, 0.03], [0, -2.81, 0], [0.06, 0, -2.35]]}, {"site": "S2", "mean": -2.57, "tensor": [[-2.56, 0, 0.02], [0, -2.86, 0], [0.01, 0, -2.27]]}], "infrared_active_frequencies_cm-1": [55, 86, 88, 91, 109, 115, 117, 117, 123, 125, 149, 202, 207, 226, 232, 234, 235, 240, 250, 252, 256, 259, 286, 295, 391, 391], "permittivity_that_each_adds": [0.0, 0.07, 0.01, 0.0, 0.78, 0.11, 0.07, 0.13, 0.53, 0.0, 0.01, 1.96, 1.21, 0.02, 0.0, 1.54, 0.03, 0.01, 0.44, 0.05, 0.01, 0.05, 0.0, 0.02, 0.0, 0.0], "other_optical_frequencies_cm-1": [44, 45, 56, 72, 74, 84, 87, 98, 108, 111, 113, 116, 117, 122, 133, 148, 207, 221, 233, 234, 234, 234, 235, 238, 246, 247, 249, 249, 251, 253, 256, 261, 270, 273, 273, 287, 293, 364, 364, 406, 406, 427, 427], "highest_polar_longitudinal_frequency_cm-1": 392}, "structure": {"cell": {"a": 5.442, "b": 5.391, "c": 16.828}, "sites": [["Gd", "4c", 0.0133, 0.25, 0.1475], ["Gd", "4c", 0.4852, 0.25, 0.8621], ["P", "8d", 0.2011, 0.5408, 0.9971], ["S", "4c", 0.0096, 0.25, 0.317], ["S", "4c", 0.4865, 0.25, 0.6889]], "relaxed_in": "r²SCAN", "starting_structure": "a measured one from the Crystallography Open Database"}, "ground_state": {"method": "r²SCAN", "program": "dft", "energy_above_hull_meV_per_atom": 0, "magnetic_order": "antiferromagnetic"}, "notes_on_the_results": {"notes": ["Perturbation theory here doesn't take r²SCAN with spin, so the electronic permittivity is PBEsol's, on the same structure. HSE06 gave no electronic permittivity. The response to a field didn't converge with the k-points of our usual mesh, and no finer one was run. So PBEsol stood in for HSE06. In our tests PBEsol+U's value was 8 to 34% above HSE06's in seven magnets, and 81% in one with a narrow gap, so it doesn't compare well with another crystal's in HSE06.", "Of the 7.07 that the ions add to the mean permittivity, 1.96 comes from the vibration at 202 cm⁻¹ (kinetic energy 37% P, 34% S and 29% Gd), 1.54 from that at 234 cm⁻¹ (82% S and 16% Gd) and 1.21 from that at 207 cm⁻¹ (87% S and 13% Gd). The lowest vibration that adds 0.1 or more is at 109 cm⁻¹ (72% P and 27% Gd), and adds 0.78. The polar vibrations' mean frequency, weighted by what each adds and taken over inverse squares, is 171 cm⁻¹.", "The lowest optical vibration's kinetic energy is 83% Gd and 16% S, and the highest one's 100% P.", "With so narrow a gap the electronic permittivity can be far off.", "The structure's symmetry forbids piezoelectricity.", "A comparison in PBEsol, on the crystal relaxed again, gave no result. In PBEsol the least direct gap is only 0.28 eV, under our limit of 0.3 eV, below which the response to a field may not be converged. That relaxation, and any run in PBEsol with phonons or Berry phases, count in this record's times, but not in its values.", "The remaining notes are on the crystal's structure and ground state.", "Learned potentials relaxed some other structures of this formula and put them higher, and DFT didn't calculate them, so one may still be lower.", "At its size, the gap in r²SCAN is typically 20 to 40% too narrow, by our tests, and can be under half the real one."]}, "run_times": {"this_property": ["r²SCAN finite-difference Γ-point phonons with their ground state (48 atoms, 48 k-points, spin-polarised): 17 h on 16 vCPUs (Intel Xeon).", "r²SCAN single point with Berry-phase polarisation, 73 runs (48 atoms, 75 k-points, spin-polarised): 2.6 to 10 min each on 16 vCPUs, summing to 5.8 h.", "HSE06 single point (48 atoms, 8 k-points, spin-polarised): 91 s on 16 vCPUs (AMD EPYC).", "HSE06 DFPT permittivity and Born charges with their ground state (48 atoms, 8 k-points, spin-polarised): 8.3 h on 32 vCPUs (Intel Xeon).", "PBEsol single point, 4 runs (48 atoms, spin-polarised): from 18 s (16 k-points) to 78 s (48 k-points) on 16 vCPUs, summing to 3.0 min.", "PBEsol single point with band energies, 4 runs (48 atoms, spin-polarised): from 62 s (50 k-points, bands at 15 k-points) to 6.6 min (48 k-points, bands at 127 k-points) on 16 vCPUs, summing to 12 min.", "PBEsol DFPT permittivity and Born charges with their ground state (48 atoms, 48 k-points, further k-points of its own for the field's response, spin-polarised): 57 min on 16 vCPUs (Intel Xeon).", "PBEsol relaxation (48 atoms, 18 k-points, spin-polarised, 8 steps): 74 s on 16 vCPUs (AMD EPYC).", "Together these used 653 vCPU-hours."]}}